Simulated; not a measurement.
{"formula": "NbO(N2H6)F5·H2O", "space_group": "Pnma", "property": "refractive index and optical absorption", "method": {"name": "r²SCAN+rVV10 by independent particles, moved to HSE06's gap, without excitons, local fields, phonons or spin–orbit coupling", "program": "dft", "known_error": "In our tests on three crystals of molecules or rare-gas atoms the refractive index was 6 to 9% too high, partly because their relaxed cells are denser than the measured ones."}, "notes": ["The onsets rest on HSE06's gap, which is too narrow in such crystals, and leave out excitons, which lower a real edge and so take back much of that error, or reverse it. In our two tests, that gap lay 0.3 and 0.4 eV above the measured edge of absorption.", "The remaining notes are on the crystal's structure and ground state.", "In a wide-gap oxide of Ti, V, Nb, Ta, Mo or W, the gap in r²SCAN+rVV10 is typically 0 to 15% below the measured edge of absorption, by our tests."], "values": {"refractive_index_at_long_wavelengths": 1.6, "electronic_permittivity": 2.55, "refractive_index_at_589_nm": 1.61, "refractive_index_at_589_nm_by_polarisation": {"along a": 1.63, "along b": 1.58, "along c": 1.62}, "birefringence_at_long_wavelengths": 0.047, "birefringence_at_589_nm": 0.051, "abbe_number": 59, "onset_of_direct_absorption_at_1_per_μm_eV": 6.77, "onset_above_band_gap_eV": 0.1, "onset_of_direct_absorption_at_10_per_μm_eV": 7.11, "direct_absorption_at_589_nm_per_μm": 0, "efficiency_of_an_ideal_solar_cell_0.5_μm_thick_by_direct_absorption_percent": 0.0}, "structure": {"cell": {"a": 9.204, "b": 8.811, "c": 7.504}, "sites": [["N", "8d", 0.0465, 0.0244, 0.0711], ["H", "4c", 0.2714, 0.25, 0.8563], ["H", "4c", 0.3166, 0.25, 0.0586], ["H", "8d", 0.0152, 0.5786, 0.8326], ["H", "8d", 0.0957, 0.5714, 0.1251], ["H", "8d", 0.1258, 0.1004, 0.0221], ["Nb", "4c", 0.1334, 0.25, 0.4737], ["O", "4c", 0.232, 0.25, 0.9777], ["O", "4c", 0.4825, 0.25, 0.1711], ["F", "4c", 0.3323, 0.25, 0.6374], ["F", "8d", 0.073, 0.1, 0.6437], ["F", "8d", 0.2419, 0.0936, 0.3492]], "relaxed_in": "r²SCAN+rVV10", "starting_structure": "a calculated one from the Materials Project"}, "ground_state": {"method": "r²SCAN+rVV10", "program": "dft", "energy_above_hull_meV_per_atom": 68, "magnetic_order": "none"}, "notes_on_the_results": {"notes": ["Every transition is moved up by 1.31 eV, which makes the least direct gap 6.66 eV, as in HSE06. That is also its band gap.", "The transition across r²SCAN+rVV10's least direct gap, at Γ, is weak: its Kane energy 2|p|²/m is 0.02 eV, as a mean over polarisations (0.00 along a, 0.06 along b and 0.00 along c). The first transition at that point whose mean Kane energy is 1 eV or more lies 0.83 eV higher.", "Some polarisation reaches 1 per μm at 6.71 eV, and at 6.83 eV all of them do, a spread of 0.12 eV. By axis, it is first reached at 6.81 eV along a, 6.71 eV along b and 6.83 eV along c.", "Up to 14 eV, the mean ε₂, smoothed by 0.1 eV, has 5 peaks, of which the lowest in energy and the most prominent are 4.4 at 7.6 eV, 2.4 at 8.7 eV, 2.9 at 11.2 eV and 2.8 at 12.3 eV."]}, "run_times": {"this_property": ["HSE06 single point with band energies (72 atoms, 12 k-points, bands at 6 k-points): 53 s on 16 vCPUs (Intel Xeon).", "r²SCAN+rVV10 single point with independent-particle optics (72 atoms, 36 k-points, 334 bands, k·p interpolation between the k-points): 2.2 min on 16 vCPUs (Intel Xeon).", "r²SCAN+rVV10 single point with independent-particle optics (72 atoms, 36 k-points, 1 k-point for the optics, 130 empty bands): 40 s on 16 vCPUs (Intel Xeon).", "Together these used 61 vCPU-minutes."]}}